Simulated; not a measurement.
{"material": "Hf(0001) on BaF₂(111) (fluorite structure)", "family": "metal films on oxides and halides", "design": {"metal": "Hf(0001)", "substrate": "BaF2(111)"}, "interface": "Hf(0001) on BaF₂(111) (fluorite structure)", "metal_structure": "hcp", "model": "A clean film on a clean face, at 0 K. It is strained to a common cell with at least six of its atoms to a layer, and never to a smaller one or a multiple of that, even where the two lattices match, so it usually meets the face at many different sites. The work of adhesion is the work to part them, or twice the metal's surface energy if that is less. The contact angle follows from it by the Young–Dupré equation.", "method": "r²SCAN+rVV10 with PAW at 450 eV, in the DFT code. The learned potential PET-MAD searched for the face's reconstruction and the film's placing, and DFT relaxed the lowest that it found, with the ceramic's lower half held and the film's outer layers rigid. There is no dipole correction. Each material's crystal and surface energy, and an insulator's band edges, were calculated once beforehand, and aren't among this design's timed runs.", "check_against_measurements": {"summary": "The work of adhesion was compared with published wetting, mostly read at second hand (Harding 1970, Ogino 1973, Li 1992, Gladkikh 2015, and others). Nearly all is of liquid drops, whose works were divided by 0.78, the median ratio of the liquids' measured tensions to the calculated surface energies. On 46 pairs, changes were 0.73 J/m² off, against 0.84 for predicting none, but changes of substrate alone were no better than predicting none, and Fe, Co and Ni on silica came out about 1 J/m² too low. So the least change is supported only for a change of metal. A single contact angle, fitted to all pairs, does better, at 0.60. Pairs that reacted in the laboratory were left out, though some are allowed here, such as Ti on MgO. The angle was not scored, and the height and the barrier are unchecked. Three pairs that were found later, on Y₂O₃ and BaTiO₃, were missed by 0.4 to 0.6 J/m², and leave those figures nearly as they are. Only 16 of the listed crystals were compared, so the rest are unchecked, as are films of Sb, Bi and compounds.", "properties": {"work of adhesion": {"bar": "missed, with an error in a change of 0.73 J/m² where at most 0.45 was allowed, and 73% of signs right where 80% were needed", "least_change_taken_as_resolved": "0.8 J/m²"}}, "failed": {"a work of adhesion's change between two substrates": "an error in a change of 0.68 J/m², against a bar of 0.45 and 0.60 for predicting no change"}}, "work_of_adhesion_J_per_m2": 0.77, "work_to_part_J_per_m2": 0.77, "work_to_part_before_sides_relax_J_per_m2": 1.75, "work_to_part_by_PET_MAD_J_per_m2": 0.8, "given_back_as_sides_relax_J_per_m2": {"film": 0.26, "ceramic": 0.72}, "contact_angle_degrees": 130, "metal_surface_energy_J_per_m2": 2.17, "ceramic_surface_energy_mean_of_both_faces_J_per_m2": 0.43, "first_layer_above_highest_ceramic_atom_angstrom": 1.88, "first_layer_to_nearest_ceramic_atom": {"Hf–F": {"least_angstrom": 2.08, "mean_angstrom": 2.88, "film_atoms": 13, "film_atoms_near_the_least": 7, "near_means_within_angstrom": 0.35}, "Hf–Ba": {"least_angstrom": 3.65, "mean_angstrom": 3.85, "film_atoms": 13, "film_atoms_near_the_least": 10, "near_means_within_angstrom": 0.35}}, "in_the_top_angstrom_of_a_cell_of_the_bare_face": "1 F and 1 Ba", "area_angstrom2": 115.1, "film_principal_strains": [0.0035, 0.0035], "angle_as_laid_between_film_shortest_in_plane_bond_and_face_shortest_repeat_degrees": 5.2, "k_mesh": [3, 3, 1], "electron_barrier_with_HSE06_edges_eV": 1.84, "ceramic_HSE06_gap_on_its_mesh_eV": 8.87, "barrier_range_over_the_middle_atoms_eV": 0.46, "barrier_definition": "The bulk's HSE06 conduction edge, lined up on the electrostatic potential at the slab's middle atoms, less the slab's r²SCAN+rVV10 Fermi level. The range is the span of those atoms' line-ups. That span is between single sites of a thin, relaxed slab, and isn't the mean's error. In 173 test designs the innermost atoms alone moved the mean by at most about 0.25 eV.", "bulk_HSE06_and_r2SCAN_edges_seconds_on_16_CPUs": 5, "structure_relaxed_by_PET_MAD": {"cell_angstrom": [[-2.178, 11.319, 0.0], [-8.714, -7.546, 0.0], [0.0, 0.0, 30.227]], "elements": ["F", "F", "F", "F", "F", "F", "F", "Ba", "Ba", "Ba", "Ba", "Ba", "Ba", "Ba", "F", "F", "F", "F", "F", "F", "F", "F", "F", "F", "F", "F", "F", "F", "Ba", "Ba", "Ba", "Ba", "Ba", "Ba", "Ba", "F", "F", "F", "F", "F", "F", "F", "F", "F", "F", "F", "F", "F", "F", "Ba", "Ba", "Ba", "Ba", "Ba", "Ba", "Ba", "F", "F", "F", "F", "F", "F", "F", "Hf", "Hf", "Hf", "Hf", "Hf", "Hf", "Hf", "Hf", "Hf", "Hf", "Hf", "Hf", "Hf", "Hf", "Hf", "Hf", "Hf", "Hf", "Hf", "Hf", "Hf", "Hf", "Hf", "Hf", "Hf", "Hf", "Hf", "Hf", "Hf", "Hf", "Hf", "Hf", "Hf", "Hf", "Hf", "Hf", "Hf", "Hf", "Hf", "Hf", "Hf", "Hf", "Hf", "Hf", "Hf", "Hf", "Hf", "Hf", "Hf", "Hf", "Hf", "Hf"], "positions_angstrom": [[-4.351, 2.515, 5.5], [-2.173, 6.288, 5.5], [-8.708, 2.515, 5.5], [-2.173, -1.258, 5.5], [-8.708, -5.031, 5.5], [-6.53, -1.258, 5.5], [-6.53, 6.288, 5.5], [-6.533, 1.257, 6.322], [-4.355, 5.03, 6.322], [-2.176, 8.804, 6.322], [-4.355, -2.516, 6.322], [-2.176, 1.257, 6.322], [-8.712, -2.516, 6.322], [-8.712, 5.03, 6.322], [-8.708, 0.0, 7.232], [-6.529, 3.774, 7.232], [-4.351, 7.547, 7.232], [-6.529, -3.773, 7.232], [-4.351, 0.0, 7.232], [-2.172, 3.774, 7.232], [-10.886, 3.774, 7.232], [-6.534, 1.259, 8.972], [-4.355, 5.032, 8.972], [-2.177, 8.805, 8.972], [-4.355, -2.514, 8.972], [-2.177, 1.259, 8.972], [-8.712, -2.514, 8.972], [-8.712, 5.032, 8.972], [-8.714, 0.0, 9.886], [-6.535, 3.773, 9.886], [-4.357, 7.546, 9.886], [-6.535, -3.773, 9.886], [-4.357, 0.0, 9.886], [-2.178, 3.773, 9.886], [0.0, 0.0, 9.886], [-4.353, 2.574, 10.969], [-2.124, 6.264, 10.984], [-8.707, 2.505, 10.984], [-2.157, -1.25, 10.809], [-8.778, -5.067, 10.982], [-6.539, -1.234, 10.796], [-6.539, 6.264, 10.812], [-8.696, 0.016, 12.825], [-6.592, 3.747, 12.827], [-4.35, 7.502, 12.587], [-6.596, -3.759, 12.54], [-4.313, 0.062, 12.594], [-2.181, 3.794, 12.908], [-10.824, 3.735, 12.833], [-4.353, 2.537, 13.631], [-2.149, 6.292, 13.658], [-8.703, 2.45, 13.646], [-2.218, -1.317, 13.392], [-8.753, -5.048, 13.646], [-6.424, -1.281, 13.365], [-6.582, 6.343, 13.388], [-6.074, 0.915, 14.712], [-4.559, 5.692, 14.788], [-2.791, 8.559, 14.784], [-4.369, -2.547, 14.595], [-2.411, 0.9, 14.679], [-8.155, -2.532, 14.77], [-8.655, 6.158, 14.863], [-9.456, -4.741, 17.426], [-7.685, -2.13, 16.83], [-10.683, -1.883, 17.445], [-2.514, 0.323, 16.766], [-5.83, 0.489, 16.799], [-8.864, 0.733, 17.331], [-3.29, 8.754, 16.856], [-3.839, 3.133, 17.419], [-7.004, 3.464, 17.276], [-10.264, 3.695, 17.297], [-5.078, 5.923, 16.848], [-6.144, -5.123, 16.918], [-4.314, -2.34, 16.771], [-7.651, -3.95, 19.611], [-5.853, -1.347, 19.505], [-8.962, -1.098, 19.695], [-9.622, -6.618, 19.677], [-4.038, 1.206, 19.623], [-7.135, 1.584, 19.64], [-10.394, 1.804, 19.657], [-2.177, 3.87, 19.806], [-5.36, 4.267, 19.674], [-8.57, 4.492, 19.648], [-3.538, 6.837, 19.621], [-6.678, 7.1, 19.513], [-2.682, -1.626, 19.52], [-9.374, -4.733, 22.213], [-7.53, -2.121, 22.213], [-10.714, -1.83, 22.213], [-2.503, 0.201, 22.213], [-5.687, 0.492, 22.213], [-8.871, 0.782, 22.213], [-3.341, 8.618, 22.213], [-3.844, 3.104, 22.213], [-7.028, 3.394, 22.213], [-10.211, 3.684, 22.213], [-5.184, 6.006, 22.213], [-6.19, -5.023, 22.213], [-4.346, -2.411, 22.213], [-7.698, -3.959, 24.727], [-5.855, -1.347, 24.727], [-9.038, -1.056, 24.727], [-9.541, -6.571, 24.727], [-4.011, 1.266, 24.727], [-7.195, 1.556, 24.727], [-10.379, 1.846, 24.727], [-2.168, 3.878, 24.727], [-5.352, 4.168, 24.727], [-8.536, 4.458, 24.727], [-3.509, 6.78, 24.727], [-6.692, 7.07, 24.727], [-2.671, -1.637, 24.727]]}, "structure_relaxed_by_DFT": {"cell_angstrom": [[-2.178, 11.319, 0.0], [-8.714, -7.546, 0.0], [0.0, 0.0, 30.227]], "elements": ["F", "F", "F", "F", "F", "F", "F", "Ba", "Ba", "Ba", "Ba", "Ba", "Ba", "Ba", "F", "F", "F", "F", "F", "F", "F", "F", "F", "F", "F", "F", "F", "F", "Ba", "Ba", "Ba", "Ba", "Ba", "Ba", "Ba", "F", "F", "F", "F", "F", "F", "F", "F", "F", "F", "F", "F", "F", "F", "Ba", "Ba", "Ba", "Ba", "Ba", "Ba", "Ba", "F", "F", "F", "F", "F", "F", "F", "Hf", "Hf", "Hf", "Hf", "Hf", "Hf", "Hf", "Hf", "Hf", "Hf", "Hf", "Hf", "Hf", "Hf", "Hf", "Hf", "Hf", "Hf", "Hf", "Hf", "Hf", "Hf", "Hf", "Hf", "Hf", "Hf", "Hf", "Hf", "Hf", "Hf", "Hf", "Hf", "Hf", "Hf", "Hf", "Hf", "Hf", "Hf", "Hf", "Hf", "Hf", "Hf", "Hf", "Hf", "Hf", "Hf", "Hf", "Hf", "Hf", "Hf", "Hf", "Hf"], "positions_angstrom": [[-4.351, 2.515, 5.5], [-2.173, 6.288, 5.5], [-8.708, 2.515, 5.5], [-2.173, -1.258, 5.5], [-8.708, -5.031, 5.5], [-6.53, -1.258, 5.5], [-6.53, 6.288, 5.5], [-6.533, 1.257, 6.322], [-4.355, 5.03, 6.322], [-2.176, 8.804, 6.322], [-4.355, -2.516, 6.322], [-2.176, 1.257, 6.322], [-8.712, -2.516, 6.322], [-8.712, 5.03, 6.322], [-8.708, 0.0, 7.232], [-6.529, 3.774, 7.232], [-4.351, 7.547, 7.232], [-6.529, -3.773, 7.232], [-4.351, 0.0, 7.232], [-2.172, 3.774, 7.232], [-10.886, 3.774, 7.232], [-6.534, 1.259, 8.972], [-4.355, 5.032, 8.972], [-2.177, 8.805, 8.972], [-4.355, -2.514, 8.972], [-2.177, 1.259, 8.972], [-8.712, -2.514, 8.972], [-8.712, 5.032, 8.972], [-8.714, 0.0, 9.886], [-6.535, 3.773, 9.886], [-4.357, 7.546, 9.886], [-6.535, -3.773, 9.886], [-4.357, 0.0, 9.886], [-2.178, 3.773, 9.886], [0.0, 0.0, 9.886], [-4.353, 2.536, 10.847], [-2.152, 6.28, 10.89], [-8.697, 2.499, 10.858], [-2.162, -1.247, 10.731], [-8.76, -5.064, 10.877], [-6.524, -1.249, 10.766], [-6.561, 6.267, 10.786], [-8.689, -0.021, 12.646], [-6.54, 3.756, 12.65], [-4.438, 7.523, 12.466], [-6.628, -3.812, 12.453], [-4.307, 0.019, 12.524], [-2.161, 3.783, 12.676], [-10.771, 3.735, 12.689], [-4.308, 2.499, 13.543], [-2.129, 6.262, 13.624], [-8.622, 2.404, 13.574], [-2.18, -1.322, 13.332], [-8.732, -5.013, 13.645], [-6.399, -1.327, 13.373], [-6.67, 6.326, 13.409], [-6.239, 1.026, 14.497], [-4.569, 6.306, 14.835], [-2.809, 8.537, 14.737], [-4.268, -2.55, 14.587], [-2.322, 0.982, 14.479], [-8.386, -2.393, 14.556], [-8.597, 7.238, 15.061], [-9.514, -4.652, 17.265], [-7.848, -2.027, 16.654], [-10.745, -1.853, 17.271], [-2.512, 0.448, 16.584], [-5.888, 0.605, 16.645], [-8.925, 0.777, 17.186], [-3.302, 8.889, 16.792], [-3.918, 3.181, 17.225], [-7.071, 3.566, 17.079], [-10.268, 3.799, 17.099], [-5.095, 5.943, 16.818], [-6.274, -5.05, 16.904], [-4.286, -2.102, 16.754], [-7.677, -3.826, 19.366], [-5.957, -1.245, 19.261], [-9.009, -1.055, 19.469], [-9.683, -6.545, 19.444], [-4.099, 1.226, 19.365], [-7.157, 1.674, 19.409], [-10.438, 1.893, 19.443], [-2.27, 3.95, 19.581], [-5.429, 4.36, 19.461], [-8.622, 4.576, 19.441], [-3.596, 6.97, 19.356], [-6.71, 7.211, 19.224], [-2.699, -1.499, 19.329], [-9.427, -4.65, 21.995], [-7.584, -2.038, 21.995], [-10.768, -1.748, 21.995], [-2.557, 0.284, 21.995], [-5.741, 0.574, 21.995], [-8.925, 0.864, 21.995], [-3.395, 8.7, 21.995], [-3.898, 3.186, 21.995], [-7.081, 3.476, 21.995], [-10.265, 3.766, 21.995], [-5.238, 6.088, 21.995], [-6.244, -4.941, 21.995], [-4.4, -2.329, 21.995], [-7.752, -3.876, 24.509], [-5.908, -1.264, 24.509], [-9.092, -0.974, 24.509], [-9.595, -6.489, 24.509], [-4.065, 1.348, 24.509], [-7.249, 1.638, 24.509], [-10.433, 1.928, 24.509], [-2.222, 3.96, 24.509], [-5.406, 4.25, 24.509], [-8.59, 4.54, 24.509], [-3.562, 6.862, 24.509], [-6.746, 7.153, 24.509], [-2.725, -1.555, 24.509]]}, "notes_on_the_results": {"warnings": ["The ceramic's top, from which the height is taken, is at its highest F, and 0.81 Å above the bare face's. Of the atoms in its outer 1 Å, 7 of 7 F have risen by 0.24 to 0.84 Å, 4 of 7 Ba have risen by 0.11 to 0.21 Å and 1 of 7 Ba has sunk by 0.10 Å. The rest have kept their heights within 0.1 Å."]}, "run_times": ["search of a film's placings with PET-MAD (115 atoms): 101 s on 16 vCPUs (AMD EPYC).", "r²SCAN+rVV10 relaxation of a slab, 6 runs (52 to 115 atoms): 53 to 5,280 s each on 16 vCPUs (AMD EPYC, Intel Xeon).", "r²SCAN+rVV10 levels of a slab (115 atoms): 161 s on 16 vCPUs (AMD EPYC)."]}